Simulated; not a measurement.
{"material": "amorphous SiO₂/largely crystalline HfO₂ with an oxide layer of 75% Ag and 25% C", "family": "dipole layers between amorphous silica and largely crystalline hafnia", "design": {"dopant": "C", "codopant": "Ag", "share": 75}, "added_cations_1e14_per_cm2": {"Ag": 5.44, "C": 1.81}, "method": "Learned potentials made this structure. NEP89 quenched the two films, and PET-MAD relaxed them, and then, with every mass set to 25 u, melted the middle of the stack at 5000 K, held it at 3200 K for 4.5 ps, cooled it to 1400 K in 9 ps and then to 100 K, and relaxed it. r²SCAN at 500 eV (PAW, Γ point, dipole correction) then relaxed it for up to 12 steps, towards 0.12 eV/Å. Atoms tagged 0 stayed where the potentials put them, and those tagged 2 moved as one body. The undoped stacks' and crystalline oxides' values were calculated beforehand in the DFT code, with the same PAW files. A threshold shift is the vacuum step of a blank, which is the same stack with a layer of HfO₂, less this stack's. In trials with C alone, no chain of bonds joined the silica to the hafnia in 12 of 16 cells. The shift of such a cell is that of two separate faces with the oxide between them, and not of a bonded gate stack. About half of the carbon was free CO₂.", "check_against_measurements": "This method missed its check: for six elements, differences between mean shifts were 0.32 V off, where 0.25 was allowed and predicting no change gives 0.44. That supports a large change's direction, and not its size. The other quantities are unchecked. No measured shift was compared for Ag. No measured shift was compared for C.", "limits": "There is no silicon channel, gate metal or fixed charge, and the layer was put at the interface by hand. The potentials have no explicit long-range electrostatics. PET-MAD's energies favour large dipoles more than r²SCAN's do, so it probably exaggerates differences between layers. The slab's free faces can set its gap. The melt's height is fixed by an assumed volume for each oxide, which the added thickness mostly repeats.", "note": "This is one small glass. Its step scatters from glass to glass by 0.6 to 1.2 V, depending on the layer, so only the mean of many is a prediction. A state's shares are as the DFT code divides it among the atoms, and another division would give other shares.", "zero_of_the_shifts": "The blank only adds HfO₂ to HfO₂, which should shift nothing, yet its vacuum step lies 0.26 ± 0.05 V from that of the stack with no layer, for an unknown cause. So the zero of these shifts is unsure by about that much, and those from the blank were mostly more negative than the measured ones.", "threshold_shift_of_all_cells_V": {"mean": -0.906, "standard_error": 0.093, "cells": 125, "mean_from_the_stack_with_no_layer": -0.631}, "r2SCAN": {"vacuum_step_hafnia_less_silica_eV": 0.699, "slab_gap_eV": 1.942, "highest_filled_state_shares": {"O": 0.56, "Si": 0.0, "Hf": 0.03, "Ag": 0.41, "C": 0.0}, "lowest_empty_state_shares": {"O": 0.42, "Si": 0.06, "Hf": 0.01, "Ag": 0.51, "C": 0.01}, "threshold_shift_V": -2.283, "largest_force_left_eV_per_angstrom": 0.102, "dopants": {"Ag": {"effective_coordination_number": 2.78, "oxygen_bond_angstrom": 2.273, "share_of_its_oxygens_on_Si": 0.36, "share_of_its_oxygens_on_Hf": 0.57}, "C": {"effective_coordination_number": 2.0, "oxygen_bond_angstrom": 1.162, "share_of_its_oxygens_on_Si": 0.0, "share_of_its_oxygens_on_Hf": 0.0}}, "Si_O_Si_bridges": 46, "oxygens_on_one_Si": 4, "O_O_bonds": 0}, "structure_from_the_learned_potentials": {"cell_angstrom": [10.5, 10.5, 29.0], "elements": "O O Si O O O O Si O O O Si O O O Si O Si Si O O O O O O O Si O Si Si O O O Si O O Si O Si O Si O O O O Si O O Si O Si O O O O Si O O Si O O Si Si O O Si Si O Si Si O O O Hf O Hf O Hf Hf Hf Hf Hf O O O O O Hf O O O O O O O Hf O Hf O Hf O Hf O O Hf O Hf O Hf O O O Hf O O O O Hf O O O O O Hf O Hf Hf O O O Hf O Hf O O O O Hf O Hf O O O O O O Ag Ag C O O O Ag C O O Ag Ag Ag", "tags": "011101100111100111110100110110010101000001100110000011000111101100001101111222121222221211121211222122211122121111222122121211211211111122222121111111111111111", "positions_angstrom": [[8.967, 6.445, 8.257], [10.188, 10.451, 12.917], [2.316, 2.845, 11.624], [4.989, 6.747, 9.826], [9.405, 0.626, 8.143], [8.384, 6.028, 12.499], [9.161, 4.902, 10.334], [9.169, 3.607, 6.388], [5.308, 5.463, 5.429], [4.537, 3.627, 14.331], [8.319, 8.723, 12.912], [7.735, 7.483, 12.066], [3.672, 7.685, 11.639], [7.286, 8.563, 8.021], [1.901, 3.538, 7.67], [0.914, 0.226, 11.938], [8.564, 0.75, 10.532], [2.052, 4.301, 9.044], [9.637, 10.479, 9.579], [2.886, 9.45, 9.777], [4.008, 9.13, 7.51], [3.61, 4.705, 9.228], [6.119, 5.39, 7.862], [0.86, 5.498, 8.93], [4.614, 10.287, 11.507], [7.665, 0.857, 12.935], [3.455, 10.267, 8.505], [6.443, 5.175, 11.062], [3.384, 9.221, 11.328], [6.698, 5.622, 6.31], [3.082, 10.198, 5.348], [0.525, 0.208, 10.363], [2.336, 0.606, 7.681], [8.717, 10.179, 13.527], [7.866, 4.524, 5.963], [1.425, 1.702, 12.297], [9.377, 0.523, 6.516], [7.292, 7.122, 5.954], [1.704, 3.716, 6.067], [3.676, 7.601, 5.214], [1.979, 0.696, 6.086], [2.093, 9.662, 12.227], [6.136, 7.483, 12.291], [3.804, 6.419, 7.394], [4.608, 0.813, 9.028], [3.588, 4.711, 13.59], [6.236, 1.79, 10.873], [8.884, 2.026, 6.064], [8.414, 7.812, 8.931], [9.402, 3.874, 7.973], [4.685, 5.792, 8.585], [0.396, 0.261, 5.939], [1.577, 3.43, 10.302], [2.401, 3.983, 12.737], [2.661, 4.949, 5.504], [9.754, 5.168, 8.878], [0.123, 4.007, 5.706], [8.121, 3.225, 11.898], [7.701, 1.695, 11.515], [4.392, 5.483, 12.447], [7.893, 7.581, 10.445], [7.172, 8.71, 6.387], [7.961, 4.816, 11.445], [3.73, 2.244, 11.144], [8.358, 9.813, 6.018], [4.127, 9.036, 5.893], [3.829, 6.07, 5.811], [2.122, 2.226, 5.511], [5.225, 6.423, 11.439], [4.797, 1.153, 10.622], [5.762, 9.239, 5.721], [9.609, 8.882, 9.251], [7.368, 4.412, 20.16], [7.427, 3.116, 18.569], [1.552, 4.514, 17.733], [3.873, 9.396, 22.251], [0.372, 5.515, 23.731], [2.12, 1.559, 23.354], [3.959, 8.355, 18.597], [7.368, 4.152, 22.261], [5.617, 5.734, 19.655], [2.121, 6.812, 23.359], [9.111, 5.562, 21.779], [7.373, 7.96, 23.786], [9.109, 0.311, 21.768], [0.371, 7.958, 23.782], [3.874, 9.656, 20.146], [0.371, 4.149, 22.256], [5.586, 9.629, 18.17], [0.662, 7.476, 16.452], [7.388, 9.641, 20.112], [5.624, 8.282, 21.97], [3.871, 4.45, 20.059], [2.12, 5.561, 21.776], [2.975, 6.655, 17.791], [1.856, 5.981, 16.383], [7.368, 2.707, 23.784], [7.37, 9.398, 22.251], [9.117, 3.036, 21.967], [9.148, 5.808, 19.632], [9.12, 8.282, 21.967], [0.37, 9.397, 22.253], [7.365, 0.265, 23.725], [0.464, 4.408, 20.125], [0.17, 8.394, 18.207], [0.274, 9.631, 20.032], [9.116, 1.561, 23.353], [5.619, 3.035, 21.97], [2.043, 0.456, 19.542], [5.622, 5.564, 21.778], [9.015, 9.674, 18.084], [5.646, 7.175, 18.171], [0.268, 3.03, 18.556], [5.991, 4.509, 18.053], [3.872, 0.262, 23.724], [2.122, 3.032, 21.964], [0.371, 2.705, 23.777], [9.098, 0.503, 19.691], [5.618, 0.312, 21.766], [3.871, 7.956, 23.782], [3.777, 1.529, 19.511], [2.121, 8.282, 21.967], [0.546, 6.882, 19.504], [5.622, 6.811, 23.364], [8.74, 10.369, 15.103], [5.558, 0.62, 19.564], [5.619, 1.558, 23.354], [3.684, 0.846, 15.046], [6.816, 8.143, 15.76], [0.363, 0.264, 23.724], [7.32, 8.326, 18.571], [9.124, 4.367, 18.222], [2.259, 5.654, 19.64], [6.073, 1.771, 17.787], [1.888, 2.311, 15.144], [0.338, 1.681, 20.058], [7.368, 5.515, 23.741], [9.12, 6.812, 23.363], [3.868, 2.704, 23.784], [3.871, 4.148, 22.258], [2.118, 0.309, 21.771], [9.099, 1.896, 18.112], [3.871, 5.514, 23.733], [3.854, 6.978, 20.065], [4.512, 8.265, 15.52], [1.477, 1.542, 17.807], [1.927, 6.803, 10.598], [3.649, 3.126, 18.003], [5.662, 8.192, 15.631], [8.949, 7.174, 18.115], [7.338, 1.688, 20.007], [2.849, 5.626, 14.707], [6.085, 2.104, 14.103], [2.796, 1.591, 15.099], [7.362, 6.907, 20.012], [2.128, 9.315, 18.201], [5.294, 4.217, 16.162], [7.256, 0.773, 16.338], [10.494, 0.597, 16.324]]}, "structure_after_r2SCAN": {"cell_angstrom": [10.5, 10.5, 29.0], "elements": "O O Si O O O O Si O O O Si O O O Si O Si Si O O O O O O O Si O Si Si O O O Si O O Si O Si O Si O O O O Si O O Si O Si O O O O Si O O Si O O Si Si O O Si Si O Si Si O O O Hf O Hf O Hf Hf Hf Hf Hf O O O O O Hf O O O O O O O Hf O Hf O Hf O Hf O O Hf O Hf O Hf O O O Hf O O O O Hf O O O O O Hf O Hf Hf O O O Hf O Hf O O O O Hf O Hf O O O O O O Ag Ag C O O O Ag C O O Ag Ag Ag", "tags": "011101100111100111110100110110010101000001100110000011000111101100001101111222121222221211121211222122211122121111222122121211211211111122222121111111111111111", "positions_angstrom": [[8.967, 6.445, 8.257], [10.199, 10.333, 12.884], [2.286, 2.788, 11.612], [5.006, 6.729, 9.83], [9.405, 0.626, 8.143], [8.38, 5.942, 12.486], [9.17, 4.864, 10.328], [9.169, 3.607, 6.388], [5.308, 5.463, 5.429], [4.646, 3.468, 14.183], [8.326, 8.628, 12.867], [7.732, 7.392, 12.051], [3.679, 7.646, 11.65], [7.286, 8.563, 8.021], [1.901, 3.538, 7.67], [0.91, 0.177, 11.919], [8.544, 0.702, 10.531], [2.046, 4.304, 9.045], [9.635, 10.47, 9.577], [2.896, 9.427, 9.761], [4.008, 9.13, 7.51], [3.605, 4.708, 9.22], [6.119, 5.39, 7.862], [0.86, 5.498, 8.93], [4.64, 10.215, 11.484], [7.709, 0.763, 12.958], [3.455, 10.267, 8.505], [6.455, 5.105, 11.024], [3.391, 9.174, 11.309], [6.698, 5.622, 6.31], [3.082, 10.198, 5.348], [0.532, 0.18, 10.339], [2.336, 0.606, 7.681], [8.741, 10.058, 13.51], [7.866, 4.524, 5.963], [1.348, 1.675, 12.266], [9.377, 0.523, 6.516], [7.292, 7.122, 5.954], [1.704, 3.716, 6.067], [3.676, 7.601, 5.214], [1.979, 0.696, 6.086], [2.116, 9.649, 12.206], [6.138, 7.383, 12.297], [3.804, 6.419, 7.394], [4.608, 0.813, 9.028], [3.654, 4.567, 13.555], [6.225, 1.735, 10.936], [8.884, 2.026, 6.064], [8.414, 7.812, 8.931], [9.402, 3.874, 7.973], [4.685, 5.792, 8.585], [0.396, 0.261, 5.939], [1.578, 3.416, 10.29], [2.405, 3.91, 12.729], [2.661, 4.949, 5.504], [9.754, 5.168, 8.878], [0.123, 4.007, 5.706], [8.137, 3.155, 11.884], [7.698, 1.621, 11.56], [4.356, 5.39, 12.367], [7.888, 7.531, 10.431], [7.172, 8.71, 6.387], [7.966, 4.734, 11.432], [3.687, 2.154, 11.138], [8.358, 9.813, 6.018], [4.127, 9.036, 5.893], [3.829, 6.07, 5.811], [2.122, 2.226, 5.511], [5.243, 6.336, 11.427], [4.796, 1.102, 10.638], [5.762, 9.239, 5.721], [9.598, 8.877, 9.247], [7.389, 3.869, 20.117], [7.452, 2.59, 18.54], [1.576, 3.999, 17.691], [3.9, 8.847, 22.214], [0.399, 4.966, 23.694], [2.147, 1.011, 23.318], [3.983, 7.831, 18.55], [7.396, 3.603, 22.224], [5.628, 5.204, 19.621], [2.148, 6.263, 23.322], [9.138, 5.014, 21.742], [7.4, 7.411, 23.749], [9.136, -0.237, 21.731], [0.398, 7.409, 23.745], [3.909, 9.118, 20.104], [0.398, 3.6, 22.22], [5.622, 9.111, 18.138], [0.668, 6.992, 16.442], [7.421, 9.102, 20.077], [5.651, 7.733, 21.933], [3.894, 3.912, 19.998], [2.147, 5.012, 21.739], [2.98, 6.151, 17.751], [1.85, 5.505, 16.361], [7.396, 2.158, 23.747], [7.398, 8.849, 22.214], [9.144, 2.487, 21.93], [9.17, 5.264, 19.603], [9.147, 7.733, 21.93], [0.397, 8.848, 22.216], [7.392, -0.284, 23.688], [0.49, 3.857, 20.083], [0.191, 7.862, 18.217], [0.294, 9.091, 20.0], [9.144, 1.012, 23.316], [5.646, 2.486, 21.933], [2.091, -0.072, 19.519], [5.649, 5.015, 21.741], [9.039, 9.151, 18.036], [5.668, 6.641, 18.122], [0.302, 2.509, 18.511], [6.03, 3.994, 17.999], [3.899, -0.287, 23.687], [2.15, 2.484, 21.928], [0.398, 2.156, 23.74], [9.12, -0.031, 19.656], [5.645, -0.236, 21.729], [3.898, 7.408, 23.745], [3.805, 1.008, 19.515], [2.148, 7.734, 21.93], [0.569, 6.335, 19.488], [5.65, 6.262, 23.327], [8.789, 10.12, 15.089], [5.571, 0.08, 19.555], [5.646, 1.009, 23.317], [3.607, 0.682, 15.11], [6.836, 7.752, 15.722], [0.39, -0.284, 23.687], [7.342, 7.783, 18.55], [9.148, 3.84, 18.182], [2.287, 5.114, 19.61], [6.043, 1.275, 17.76], [1.853, 2.206, 15.106], [0.378, 1.133, 19.987], [7.395, 4.966, 23.704], [9.147, 6.264, 23.326], [3.895, 2.156, 23.747], [3.898, 3.6, 22.221], [2.145, -0.239, 21.734], [9.124, 1.366, 18.072], [3.898, 4.966, 23.696], [3.878, 6.448, 20.011], [4.521, 7.93, 15.606], [1.579, 1.06, 17.758], [1.921, 6.626, 10.84], [3.724, 2.563, 17.896], [5.674, 7.835, 15.67], [8.979, 6.643, 18.107], [7.359, 1.149, 19.956], [2.958, 5.441, 14.715], [6.058, 1.75, 14.427], [2.732, 1.449, 15.127], [7.376, 6.364, 19.977], [2.151, 8.8, 18.177], [5.323, 3.901, 16.104], [7.281, 0.287, 16.389], [10.598, 0.051, 16.38]]}, "run_times": ["melt and quench of 2 cells with the learned potential PET-MAD, 64 runs (159 atoms): 2,135 to 7,452 s each on 4 vCPUs (AMD EPYC, Intel Xeon).", "r²SCAN relaxation, 126 runs (159 atoms): 114 to 886 s each on 16 vCPUs (AMD EPYC, Intel Xeon).", "HSE06 single point, 4 runs (159 atoms): 567 to 666 s each on 16 vCPUs (AMD EPYC, Intel Xeon)."]}